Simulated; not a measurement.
{"formula": "ZrF4", "space_group": "P4_2/m", "property": "Bader charges", "method": {"name": "r²SCAN, with Bader's analysis of the density", "program": "our DFT code", "known_error": "In our tests on over 100 crystals, our DFT code's and VASP's mean charges of an element differed by 0.01 e in the median, and by about 0.3 e at most, in perchlorates, where our DFT code's match a calculation with all the electrons."}, "notes": ["A Bader charge is not an oxidation state: in a salt it's usually smaller, and in an alloy it also counts how the atoms share the space.", "Our own script averages the atoms' charges, and gives any maximum of the density on a bond between two like atoms of a non-metal or metalloid to those atoms.", "The remaining notes are on the crystal's structure and ground state.", "The gap of a halide in r²SCAN is typically 25 to 35% too narrow, by our tests."], "values": {"mean_charges_e": {"Zr": 2.94, "F": -0.73}, "mean_basin_volumes_Å3": {"Zr": 9.2, "F": 12.6}}, "structure": {"cell": {"a": 7.917, "c": 7.73}, "sites": [["Zr", "8k", 0.1804, 0.3173, 0.2301], ["F", "4i", 0, 0.5, 0.2982], ["F", "4j", 0.1646, 0.4617, 0], ["F", "4j", 0.2082, 0.1715, 0], ["F", "4j", 0.3188, 0.8046, 0], ["F", "8k", 0.0597, 0.7886, 0.1928], ["F", "8k", 0.2968, 0.5638, 0.2871]], "relaxed_in": "r²SCAN", "starting_structure": "a measured one from the Crystallography Open Database"}, "ground_state": {"method": "r²SCAN", "program": "our DFT code", "energy_above_hull_meV_per_atom": 0, "magnetic_order": "none"}, "run_times": {"this_property": ["Our DFT code, r²SCAN single point with Bader charges (40 atoms, 96 k-points): 19 s on 16 vCPUs (AMD EPYC)."]}}